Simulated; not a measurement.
{"formula": "V2Co2Pd", "space_group": "P4/mbm", "property": "optical response and colour of a metal", "method": {"name": "r²SCAN", "program": "dft", "known_error": "In our tests on 21 metals, its reflectance near 633 nm missed the measured one by 4 percentage points in the median, but by 19 to 28 in copper, TiN and AuAl₂, and in an earlier test by 38 in VN."}, "notes": ["The spectrum is that of independent particles, without local fields or spin–orbit coupling. The free electrons' damping isn't calculated, but taken as 0.1 eV. The transitions between bands are smeared by 0.1 eV, and their lifetimes, which would smooth peaks and dips, are left out.", "A reflectance is a flat surface's at normal incidence, and the colour is that of its mirror reflection in daylight. They and ε are means over polarisations. The film is free-standing and has that mean ε, and the sunlight is AM1.5G. The sphere is far smaller than the wavelength, and a value for a range is a mean over photon energy. The dip is the lowest clear local minimum from 390 to 750 nm, and its place is only rough.", "These are the figures of the magnetic order that is given, and can change much with that order. The plasma energy and colour can be far off if the moments are false.", "The lowest plasmon is taken as the first energy at which ε₁ rises through zero with an ε₂ under 2, or under 5 if that zero is sharp. The strongest peak of energy loss can lie far higher. Over 8 eV ε₁ often grazes zero, so the plasmon can be many eV wide, and another zero could have counted. Its energy hasn't been tested against measurement.", "The remaining notes are on the crystal's structure and ground state.", "r²SCAN puts the magnetic metals Cr, Fe and Co too low in energy beside many of their compounds, so one that has been made can seem unstable, most of all where that element is among its competing phases.", "r²SCAN can give a metal moments that are too large, or that the real one lacks, and can choose the wrong order."], "structure": {"cell": {"a": 6.694, "c": 2.738}, "sites": [["V", "4g", 0.1675, 0.6675, 0], ["Co", "4h", 0.3686, 0.8686, 0.5], ["Pd", "2b", 0, 0, 0.5]], "relaxed_in": "r²SCAN", "starting_structure": "a calculated one from the Alexandria database"}, "values": {"unscreened_plasma_energy_of_free_electrons_eV": 2.38, "least_unscreened_plasma_energy_over_polarisations_eV": 2.06, "polarisation_of_plasmon_and_onset": "along c", "lowest_plasmon_eV": 11.05, "interband_onset_eV": null, "reflectance_percent": {"450 nm": 64, "550 nm": 62, "633 nm": 59, "650 nm": 59}, "permittivity_at_633_nm": {"ε1": 14, "ε2": 37}, "dip_in_reflectance": {"wavelength_nm": 660, "reflectance_percent": 59}, "interband_ε2": {"0.5 eV": 63, "0.75 eV": 66, "1 eV": 49, "1.25 eV": 38, "1.5 eV": 37, "2 eV": 38, "3 eV": 31, "5 eV": 8.1}, "colour_CIELAB": {"L*": 83, "a*": -1, "b*": -2, "C*": 2}, "sunlight_absorbed_by_an_opaque_piece_percent": 38, "daylight_through_a_10_nm_film_percent": 10, "width_of_hyperbolic_range_eV": 0.0, "absorption_of_a_small_sphere_in_water_um2_per_um3": {"400 to 700 nm": 6.8, "700 to 1350 nm": 3.1}, "mean_interband_ε2_from_800_to_2500_nm": 49}, "ground_state": {"method": "r²SCAN", "program": "dft", "energy_above_hull_meV_per_atom": 91, "magnetic_order": "antiferromagnetic"}, "notes_on_the_results": {"notes": ["The free electrons' plasma energy is 2.38 eV (2.1 across c and 2.9 along c). The plasmon is given for light polarised along c, where the crystal conducts best. That polarisation's ε₁ first rises through zero at 0.56 eV, but with an ε₂ of 73 that is too damped to count as a plasmon. The lowest zero that is sharp, or has little loss, is the plasmon at 11.05 eV.", "For light polarised along c, the ε₂ of the transitions between bands is already over 1 at 0.3 eV, the lowest energy that is looked at, so no onset is given. A clear window, in which it stays under 1 just above the plasmon, is looked for only where the plasmon lies under 5 eV.", "At 633 nm, depending on the polarisation, it reflects 58% across c and 61% along c, a contrast of 3 points.", "The absorption of a small sphere of it in water has no strong, clear peak between 0.5 and 5 eV, but rises to 55 μm² per μm³ by 5 eV. The sphere's plasmon needs ε₁ near −3.5 and a small ε₂.", "From 0.3 eV, the lowest energy that is looked at, to 0.55 eV, ε₁ is negative for one polarisation and positive for another, and that is the widest of several such stretches. But to count as hyperbolic it has to be larger in size than ε₂ in both, and no such range is 0.05 eV wide. Within that stretch it comes nearest at 0.44 eV, where ε is 35 + 61i across c and −26 + 106i along c."]}, "run_times": {"this_property": ["r²SCAN single point with independent-particle optics (10 atoms, 704 k-points, 176-point k-mesh for the optics, 169 bands, k·p interpolation between the k-points, spin-polarised): 77 s on 16 vCPUs (AMD EPYC)."]}}